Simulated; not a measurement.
{"step": "AlCpCl2* → AlCl2* + (Cp)*", "abbreviations": {"Cp": "cyclopentadienyl, C5H5"}, "face": "D0₂₃-ZrAl₃(110)", "about": "Part of a network of reactions for the thermal atomic layer deposition of ZrAl3 on itself. The slab was cut from the crystal at rev-vdW-DF2's lattice (a = 4.007, c = 17.296 Å), and is 8.6 Å thick, with its lowest 57% of atoms held and Al outermost. In rev-vdW-DF2 it had the lowest surface energy of 26 endings of 5 low-index faces that aren't polar, each in its smallest cell, at chemical potentials midway between those of the film's equilibria with its two neighbouring solids. In rev-vdW-DF2's tests of this slab with Cl, CO and an adatom, a finer k-mesh than the energies' moved an energy of adsorption by up to 0.03 eV (1.9%), a wider cell (where the site was the same) by 0.01 eV (0.7%), and more held layers by 0.05 eV (3.6%), where the percentages are of those energies' mean size. The film is taken to be this form of the crystal, though it may grow in another, or be amorphous.", "method": "Plane-wave PAW DFT in our DFT code. rev-vdW-DF2 made the structures and vibrations, from starts that learned potentials proposed, and r²SCAN+rVV10, optB88-vdW and RPBE are single points on those structures. optB88-vdW is close kin to rev-vdW-DF2, so their agreement shows little, and RPBE has no dispersion, so it binds large fragments too weakly. A star marks what is adsorbed. Each fragment is alone in its cell on a clean face, where a film that grows is crowded and rough. Energies are electronic, with no zero-point energy unless they say so. The slab is Al66Zr18, with its lowest 48 atoms held, in a cell of 1.47 nm² by 25 Å, with a dipole correction. Its k-mesh is 2×2 shifted for structures and 3×3 shifted for energies, which are extrapolated from a Gaussian smearing of 0.2 eV. Each energy had a search for lower electronic states. rev-vdW-DF2's also tested for a magnet, and the other methods have spin only where it found one. Wavenumbers are with the slab held still, so by the reduced mass the stretch of a bond to one of its atoms is too low, by up to about half where that atom is much the lighter. Reactants and products are each at their lowest found, and apart, from runs that aren't among those timed here. Free molecules and solids were relaxed in rev-vdW-DF2 too, in cells and meshes of their own, and each method has one cutoff for them and the slab. Atoms count as bonded within 1.22 times the sum of their covalent radii plus 0.1 Å, and hollows of different stacking aren't told apart.", "search": "The learned potential PET-MAD began 32 scans, and refined the lowest, which it also tried at 24 other places. Another learned potential climbed from 32 copies of the lowest tops. DFT tried 4 of the lowest paths, and a lower one may exist. Moves between sites and conformers are taken to be faster than the step. One calculator jumped between all these structures, which is the likely cause of any warning on its trajectory's energy.", "known_errors": ["Against 15 barriers of small molecules on Ru, Rh, Ir and NiAl, derived from measurements (three are those of functionals that match molecular beams, one of them RPBE), the mean absolute error was 0.41 eV (46% of the mean size) in rev-vdW-DF2, 0.50 (55%) in r²SCAN+rVV10, 0.35 (39%) in optB88-vdW and 0.16 (18%) in RPBE. On average rev-vdW-DF2 put the 7 from the gas 0.56 eV (77%) too low, the 5 splittings on the surface 0.29 eV (31%) too low and the 3 recombinations 0.28 eV (22%) too high. In rev-vdW-DF2, 29 differences between them of over 0.2 eV (0.87 on average) were 58% off, and 86% had the right sign. So rev-vdW-DF2 missed our pass mark (0.2 eV and 25%, with differences under 50% off and 85% right in sign). RPBE met it. Trends between faces are barely tested. No measured case had a halogen, a precursor or a large ligand, or was on Mo or a silicide.", "In all 26 whole reactions that were checked against tabulated enthalpies (of metal halides, carbonyls and RuO₄), all four methods put the way from the gaseous precursor to the film too far uphill, by a mean 1.6 to 1.9 eV a molecule (47% to 57% of the mean size). Their spread doesn't show this error, and how it's shared among the steps is unknown.", "A random 162 steps were searched again on PET-MAD alone, about three times as hard and from another seed. In rev-vdW-DF2 its top was over 0.1 eV lower (about 14% of a typical barrier) in 24, and that much higher in 11. Only 10 of the lower ones were converged saddles that lead to the products, and those were at most 0.5 eV lower.", "As a test of the program alone, VASP made r²SCAN+rVV10 single points on the same structures for 1099 steps of smaller fragments without spin. Its barriers differed from our DFT code's by a mean 0.004 eV (0.6% of their mean size), and by at most 0.03."], "outcome": "The top is a saddle that was converged on DFT's forces, with a negative curvature along its mode. DFT relaxations from its two sides gave the structures before and after it. Those could stop at 0.05 eV/Å, so either may be a shelf and no true minimum.", "top_above_the_reactants_eV": {"rev-vdW-DF2": 0.35, "r²SCAN+rVV10": 0.36, "optB88-vdW": 0.34, "RPBE": 0.31, "range": "0.05 eV, 15% of their mean size (0.02 eV without RPBE)"}, "top_above_the_free_molecule_eV": {"rev-vdW-DF2": -2.0, "r²SCAN+rVV10": -1.95, "optB88-vdW": -1.99, "RPBE": -0.77, "range": "1.23 eV, 73% of their mean size (0.05 eV without RPBE)", "signs": "agree"}, "reaction_energy_eV": {"rev-vdW-DF2": 0.17, "r²SCAN+rVV10": 0.19, "optB88-vdW": 0.15, "RPBE": -0.06, "range": "0.25 eV, 175% of their mean size (0.04 eV without RPBE)", "signs": "differ, but only by RPBE's"}, "rates": {"about": "By transition-state theory, at kT/h over the highest in free energy of the top and the two sides, with no tunnelling, diffusion or count of equivalent paths. Where two fragments meet, a constant is per site, and is to be multiplied by both coverages. The adsorbate's atoms vibrate harmonically on a rigid slab, with imaginary modes and those under 50 cm⁻¹ raised to that, which understates the entropy of what is loosely bound.", "°C": [200, 300, 400], "forward": {"rev-vdW-DF2_zero_point_change_to_the_top_eV": -0.04, "rev-vdW-DF2_prefactor_over_the_top_at_300_°C_per_s": "5.9e+12", "log10_rate_constant_per_s": {"rev-vdW-DF2": [9.4, 10.0, 10.5], "r²SCAN+rVV10": [9.2, 9.9, 10.3], "optB88-vdW": [9.5, 10.1, 10.5], "RPBE": [9.9, 10.4, 10.8], "range": [0.7, 0.5, 0.5], "range_without_RPBE": [0.3, 0.2, 0.2]}}, "backward": {"rev-vdW-DF2_zero_point_change_to_the_top_eV": -0.02, "rev-vdW-DF2_prefactor_over_the_top_at_300_°C_per_s": "8.5e+11", "log10_rate_constant_per_s": {"rev-vdW-DF2": [10.2, 10.5, 10.7], "r²SCAN+rVV10": [10.2, 10.5, 10.8], "optB88-vdW": [10.1, 10.4, 10.6], "RPBE": [8.2, 8.9, 9.4], "range": [2.0, 1.6, 1.4], "range_without_RPBE": [0.1, 0.1, 0.2]}}, "from_the_gas": {"about": "Of an ideal gas that is trapped at every collision, and then either leaves or takes this step, on 15 sites a nm².", "collisions_per_site_and_s_at_10_Pa": [6300.0, 5700.0, 5300.0], "log10_chance_per_collision": {"rev-vdW-DF2": [0.0, 0.0, 0.0], "r²SCAN+rVV10": [0.0, 0.0, 0.0], "optB88-vdW": [0.0, 0.0, 0.0], "RPBE": [0.0, 0.0, 0.0], "range": [0.0, 0.0, 0.0], "range_without_RPBE": [0.0, 0.0, 0.0]}}}, "in_rev-vdW-DF2": {"apart": {"AlCpCl2*": "Al to 2 Al and 1 Zr; Cl to 1 Al (×2)", "AlCl2*": "Al to 4 Al and 1 Zr; Cl to 1 Al", "(Cp)*": "C to 1 Al (×2)"}, "along_the_path": {"before": {"eV_against_the_top_on_the_structures_mesh": -0.11, "parting_Al1–C2_Å": 2.1, "bonded": "Al to 3 Al and 1 Zr; C to 1 Al; Cl to 1 Al (×2)"}, "top": {"eV_against_the_top_on_the_structures_mesh": 0.0, "parting_Al1–C2_Å": 2.4, "bonded": "Al to 4 Al and 1 Zr; C to 1 Al (×2); Cl to 1 Al"}, "after": {"eV_against_the_top_on_the_structures_mesh": -0.06, "parting_Al1–C2_Å": 3.04, "bonded": "Al to 4 Al and 1 Zr; C to 1 Al (×2); Cl to 1 Al"}}, "at_the_top": {"bonds_to_the_slab_Å": {"Al1–Zr(s)": [2.76], "Al1–Al(s)": [2.89, 2.94, 3.04, 3.12], "C8–Al(s)": [2.47], "C10–Al(s)": [2.29], "Cl13–Al(s)": [2.37]}, "own_bonds_Å": {"Al1–C2": 2.4, "C2–C4": 1.41, "C4–C6": 1.41, "C6–C8": 1.42, "C2–C10": 1.45, "C8–C10": 1.44, "Al1–Cl12": 2.21, "Al1–Cl13": 2.44}, "bader_charge_e": -1.41, "bader_charges_e": {"Al1": 1.08, "C2": -0.31, "C4": -0.04, "C6": -0.1, "C8": -0.26, "C10": -0.36, "Cl12": -0.83, "Cl13": -0.87}, "work_function_eV": {"clean": 4.21, "with_it": 4.2}, "d_band_centre_of_the_bonded_atoms_when_clean_eV": 1.24, "largest_move_of_a_slab_atom_Å": 0.14, "wavenumbers_cm-1": "32i 47 55 61 76 113 126 132 161 171 190 202 230 270 422 562 582 719 744 752 769 816 851 868 962 990 1034 1055 1086 1221 1310 1337 1393 1415 3037 3092 3103 3117 3133", "structure_Å": "Al1 0.00 0.00 1.30; C2 -0.48 -1.89 2.70; H3 -0.06 -1.06 3.28; C4 -1.83 -2.28 2.77; H5 -2.67 -1.63 3.00; C6 -1.91 -3.66 2.50; H7 -2.82 -4.26 2.52; C8 -0.60 -4.15 2.24; H9 -0.29 -5.20 2.21; C10 0.32 -3.04 2.31; H11 1.38 -3.16 2.56; Cl12 -0.87 1.59 2.57; Cl13 2.20 -0.06 2.34; Zr(s) 0.02 -0.11 -1.46; Al(s) 2.54 -0.56 0.05; Al(s) 0.59 -2.61 0.08; Al(s) -2.62 0.43 -0.35; Al(s) -0.59 2.52 -0.28; Al(s) -1.53 -4.60 -0.01"}}, "notes": ["No barrier was sought between the gas and its adsorbed state."], "run_times": ["a search for a fragment's poses with the learned potential PET-MAD (97 atoms): 692 s on 16 vCPUs (Intel Xeon).", "a search for a step's saddles with the learned potential PET-MAD (97 atoms): 1,484 s on 16 vCPUs (AMD EPYC).", "rev-vdW-DF2 search for a saddle and its ends in our DFT code, with the learned potential PET-MAD choosing the steps, 2 runs (97 atoms): 892 to 1,806 s each on 16 vCPUs (Intel Xeon).", "rev-vdW-DF2 relaxation of a slab in our DFT code (84 atoms): 34 s on 16 vCPUs (Intel Xeon).", "rev-vdW-DF2 single point on a slab in our DFT code, with a search for lower electronic states, 3 runs (84 to 97 atoms): 63 to 1,136 s each on 16 vCPUs (AMD EPYC, Intel Xeon).", "r²SCAN+rVV10 single point on a slab in our DFT code, with a search for lower electronic states, 2 runs (84 to 97 atoms): 85 to 99 s each on 16 vCPUs (AMD EPYC).", "optB88-vdW single point on a slab in our DFT code, with a search for lower electronic states, 2 runs (84 to 97 atoms): 48 to 56 s each on 16 vCPUs (AMD EPYC).", "RPBE single point on a slab in our DFT code, with a search for lower electronic states, 2 runs (84 to 97 atoms): 31 to 68 s each on 16 vCPUs (AMD EPYC, Intel Xeon).", "searches for saddles and their ends with a learned potential, and not DFT (97 atoms): 32 s on one shared H100.", "rev-vdW-DF2 force constants of an adsorbate by finite differences in our DFT code, 3 runs (97 atoms): 332 to 576 s each on 16 vCPUs (AMD EPYC, Intel Xeon)."]}